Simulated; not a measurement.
{"formula": "Zr6VRh5", "space_group": "Immm", "property": "relaxed structure and formation energy", "method": {"name": "r²SCAN", "program": "dft", "known_error": "On magnetic metals in our tests, it missed measured formation enthalpies by 0.08 eV per atom and volumes by 2% on average. Its competing phases and elements may have used any of our builds. Put on one zero, their energies agreed within 0.13 meV per atom in nine of ten, but about one magnetic run in fifty ended in another state."}, "notes": ["A learned potential took the relaxation's first steps, and DFT finished it. No distortion of lower symmetry was looked for, except any that an order of spins or orbitals brings, so the crystal may be unstable against one.", "The hull is built from a list of measured and predicted phases of these elements, in the same method. Most of those were relaxed by a learned potential and then loosely by DFT, which in a few left the potential's cell as it was.", "In our tests the cohesive energies of 22 transition metals missed by 0.4 eV per atom on average, and a compound carries its elements' errors in proportion.", "The states at the Fermi level are averaged over about 0.1 eV.", "A label such as Zr1 counts that element's sites, in the structure's order.", "The formation energy is relative to ω-Zr (lower in r²SCAN than its usual form), bcc V and fcc Rh.", "Our list of phases has no other structure of this formula, so none was compared.", "r²SCAN can give a metal moments that are too large, or that the real one lacks, and can choose the wrong order."], "values": {"formation_energy_eV_per_atom": -0.678, "energy_above_hull_meV_per_atom": 55, "cohesive_energy_eV_per_atom": 6.18, "band_gap_eV": 0.0, "states_at_fermi_level_per_eV_per_atom": 0.8, "unenhanced_sommerfeld_coefficient_mJ_per_K2_per_mol_of_atoms": 1.89, "density_g_per_cm3": 8.61, "volume_Å3_per_atom": 17.88, "magnetic_order": "ferromagnetic", "kind_of_order_is_decided_in_this_method": true, "net_moment_μB_per_formula_unit": 2.42, "dimensions_of_bonding": 3, "is_polar": false, "nearest_neighbours_Å": {"Zr–Rh": 2.72, "Zr–V": 2.87}, "neighbours": {"Zr1": "6 Rh (2 at 2.72, 2 at 2.81 and 2 at 2.90 Å), 2 V at 2.87 Å and 6 Zr (1 at 3.18, 4 at 3.32 and 1 at 3.38 Å)", "Zr2": "7 Rh at 2.79 to 3.01 Å, 1 V at 2.90 Å and 6 Zr at 3.25 to 3.32 Å", "V": "8 Zr (4 at 2.87 and 4 at 2.90 Å) and 6 Rh (4 at 3.15 and 2 at 3.28 Å)", "Rh1": "8 Zr (4 at 2.81 and 4 at 2.88 Å) and 2 V at 3.28 Å", "Rh2": "8 Zr (2 at 2.72, 4 at 2.86 and 2 at 3.01 Å), 2 V at 3.15 Å and 2 Rh at 3.29 Å", "Rh3": "8 Zr (2 at 2.79, 4 at 2.83 and 2 at 2.90 Å) and 6 Rh (2 at 3.29, 2 at 3.36 and 2 at 3.40 Å)"}, "lowest_mixture_of_other_formulas": [{"formula": "ZrRh", "space_group": "Pnma", "share_of_atoms": 0.694, "formation_energy_eV_per_atom": -0.871, "structure_is_from": "the Materials Project"}, {"formula": "Zr2V3Rh", "space_group": "R-3m", "share_of_atoms": 0.167, "formation_energy_eV_per_atom": -0.329, "structure_is_from": "Alexandria"}, {"formula": "Zr7Rh3", "space_group": "P6_3mc", "share_of_atoms": 0.139, "formation_energy_eV_per_atom": -0.532, "structure_is_from": "Alexandria"}], "energy_above_that_mixture_meV_per_atom": 55}, "structure": {"cell": {"a": 4.639, "b": 6.561, "c": 14.096}, "sites": [["Zr", "4g", 0, 0.2573, 0], ["Zr", "8l", 0, 0.2479, 0.3313], ["V", "2b", 0, 0.5, 0.5], ["Rh", "2c", 0.5, 0.5, 0], ["Rh", "4i", 0, 0, 0.1516], ["Rh", "4j", 0.5, 0, 0.3279]], "relaxed_in": "r²SCAN", "before_relaxation": {"source": "a calculated one from the Alexandria database", "space_group": "Immm", "cell": {"a": 4.64, "b": 6.669, "c": 13.88}, "sites": [["Zr", "4g", 0, 0.2475, 0], ["Zr", "8l", 0, 0.2517, 0.3346], ["V", "2b", 0, 0.5, 0.5], ["Rh", "2c", 0.5, 0.5, 0], ["Rh", "4i", 0, 0, 0.1656], ["Rh", "4j", 0.5, 0, 0.3309]]}}, "run_times": {"relaxation_and_ground_state": ["The learned potential PET-OMat, first guess at the structure, which DFT may not use (12 atoms): 11 s on 4 vCPUs (AMD EPYC).", "r²SCAN single point, 3 runs (12 atoms): from 18 s (144 k-points, light settings) to 32 s (144 k-points, spin-polarised, light settings) on 4 vCPUs (Intel Xeon), summing to 80 s.", "r²SCAN single point, 13 runs: from 7 s (12 atoms, 240 k-points, spin-polarised, light settings) to 5.8 min (48 atoms, 144 k-points, spin-polarised) on 16 vCPUs, summing to 16 min.", "r²SCAN relaxation, 3 runs (12 atoms): from 17 s (200 k-points, 7 steps) to 51 s (200 k-points, spin-polarised, 10 steps) on 16 vCPUs (Intel Xeon), summing to 90 s.", "r²SCAN single point with band energies (12 atoms, 576 k-points, bands at 175 k-points, spin-polarised): 72 s on 16 vCPUs (Intel Xeon).", "Together these used 5.0 vCPU-hours."]}}